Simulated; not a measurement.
{"formula": "Er2WO6", "space_group": "P2/c", "property": "band gap", "method": {"name": "HSE06, without phonons or spin–orbit coupling, but for the values that name the coupling", "program": "our DFT code", "known_error": "In our tests on 35 oxides of early transition metals to which it gave over 4 eV, HSE06's gap was always wider than the measured one, mostly an edge of absorption, by 1.0 eV on average."}, "notes": ["HSE06's band edges were sought on its k-mesh, at points where the ground state's bands lie at or near their edges, and where its own levels pointed to a narrower gap. So a place that symmetry doesn't fix is usually taken from those bands, and is only rough.", "Real 4f levels can lie within the gap, and absorb light below it.", "Coordinates of k are in the reciprocal axes of the conventional cell.", "The remaining notes are on the crystal's structure and ground state.", "Er is calculated as trivalent, with its 4f electrons held in the core, so their moment and levels are left out. Its PAW file is pslibrary's, regenerated with an added f projector that was set by agreement with VASP.", "The ground state's values with spin–orbit coupling are our DFT code's without it, plus the changes that VASP finds in r²SCAN, since our DFT code can't add it with our PAW files that hold 4f electrons in the core."], "structure": {"cell": {"a": 7.559, "b": 5.286, "c": 11.255, "beta": 104.71}, "sites": [["Er", "2e", 0, 0.182, 0.25], ["Er", "2f", 0.5, 0.2381, 0.25], ["Er", "4g", 0.2976, 0.3144, 0.9219], ["W", "4g", 0.221, 0.2456, 0.6132], ["O", "4g", 0.0115, 0.1419, 0.8875], ["O", "4g", 0.133, 0.3477, 0.4507], ["O", "4g", 0.2111, 0.4845, 0.2292], ["O", "4g", 0.2865, 0.036, 0.7728], ["O", "4g", 0.3507, 0.0264, 0.07], ["O", "4g", 0.438, 0.4623, 0.6035]], "relaxed_in": "r²SCAN", "starting_structure": "a calculated one from the Materials Project"}, "values": {"band_gap_eV": 4.84, "gap_type": "direct", "valence_top_at": "near k = (0, 0.13, 0)", "conduction_bottom_at": "near k = (0, 0.13, 0)", "least_direct_gap_eV": 4.84, "band_gap_with_spin_orbit_eV": 4.76, "least_direct_gap_with_spin_orbit_eV": 4.76}, "ground_state": {"method": "r²SCAN", "program": "our DFT code", "energy_above_hull_meV_per_atom": 0, "band_gap_eV": 3.75, "band_gap_with_spin_orbit_eV": 3.67, "magnetic_order_without_4f_moments": "none"}, "notes_on_the_results": {"notes": ["The valence bands are as high at Γ, to within 0.01 eV.", "The gap with spin–orbit coupling is HSE06's, less the 0.08 eV that the coupling takes from the gap in VASP's r²SCAN on this structure. That is only an estimate. The least direct gap with it is estimated in the same way. The coupling can't be added in our DFT code, since our PAW files with 4f electrons in the core are only scalar-relativistic."]}, "run_times": {"this_property": ["Our DFT code, HSE06 single point with band energies (36 atoms, 12 k-points, bands at 9 k-points): 7.4 min on 16 vCPUs (AMD EPYC)."]}}